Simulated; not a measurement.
{"property": "XPS core-level shifts at a defect", "host": "silicon", "formula": "Si", "space_group": "Fd-3m", "defect": "Te on a site of Si", "symbol": "Te_Si(+2)", "charge": 2, "series": ["Core-level shifts of the host's atoms around a guest on a site of Si in silicon"], "method": "Every value is calculated by DFT, and not measured, in the plane-wave PAW program VASP 6.6.1. The cell has 216 sites, on a lattice from r²SCAN in our DFT code, with one mean-value k-point, a cutoff of 320 eV and the PAW files Si_GW and Te_GW. The start is the lowest state of this charge in an earlier search of many sites, shapes and spins, in r²SCAN and HSE06. Its relaxation is in the meta-GGA r²SCAN, as a closed shell. That state's bonds, charges and core levels are used to choose at most three atoms, within 5.5 Å of the defect. On that structure, r²SCAN, the screened hybrid HSE06 and the GGA PBEsol give each one's binding energy as the difference of two total energies (ΔSCF), without and with a whole core hole. Its electron leaves the cell, the valence electrons relax, and the atoms and the other core electrons are held. The hole has no spin, and there is no spin–orbit coupling. Such an energy holds a constant of the PAW file, so only its shift is given, from a reference in the same supercell. Our own code aligns each cell with the perfect one by its far atoms' core levels, and takes out the potential of a charged defect's images, as Kumagai and Oba's point charges (Phys. Rev. B 89, 195205) in the crystal's calculated static permittivity. The warm-ups start from neutral atoms' density, which in a charged cell draws a harmless warning from VASP's mixer (BRMIX).", "definitions": "A positive shift is to a higher binding energy. It's that between two peaks of one sample, with one Fermi level, in the limit of few defects. A defect that moves the Fermi level also moves all the peaks together, which isn't counted. A charged defect's own potential is counted, with no screening by free carriers or by a nearby defect of the other sign. The initial-state part is from the Kohn–Sham core level in the ground state, and the screening part is the rest, which is negative where the electrons screen the hole better than at the reference. The final state is the one that an SCF with a closed shell reached, and there are no satellites, widths or intensities. Few atoms lie beside a dilute defect, so a shift doesn't show that its peak could be seen. A small v is a vacancy.", "lab_check": "This method missed its lab check, whose mark was a mean miss of 25%. On 36 shifts of a host's atom with one or two known bonds changed, r²SCAN's mean miss was 0.63 eV, or 56% of the measured shifts' mean size (59% in HSE06 and 52% in PBEsol). Of the 34 that were measured at 0.3 eV or more, it gave 33 the right sign and 1 almost no shift, but it gave the smaller shift of Si–H in silicon the wrong sign. All are lines of O, C, Si, Ge or As, so no metal's line was checked, and none was measured at a lone defect in a bulk crystal. They are of the same bond at a surface, at an interface or in a film, where its strain, screening and charge differ. Our shift was too large in 13 of the 14 where our defect was charged (mostly O–H), and too small in 15 of the 22 where it was neutral. On 6 shifts between two forms of a guest, mostly in heavily doped or implanted samples, r²SCAN's mean miss was 2.55 eV (89%), with every sign right. Most of that miss is from two shifts in SiO₂ between forms of opposite charge, which it made about 2.5 times too large.", "known_error": "In our tests in r²SCAN, a cell about twice as large moved 35 shifts at 16 charged defects by a mean 0.02 eV (1.5% of their mean size) and at most 0.08, and 12 shifts at 6 neutral ones by a mean 0.04 eV (6%) and at most 0.15, at a deep defect in silicon. A cutoff of 600 eV with harder PAW files for the light elements moved 20 shifts by a mean 0.01 eV (0.7%). Like atoms' core levels in the perfect cells differ by up to 0.04 eV, and mostly by under 0.01, so a shift of under 0.1 eV means little. Searching 61 defects again, with three times the random moves, found a lower state at 7 of their 183 stable charges (4%).", "notes": ["Te's own line isn't given, as this defect is the reference for Te's other forms in this crystal.", "With one k-point, atoms that should be alike beside a deep defect in silicon can differ in their places and shifts, and the most shifted of them is the one given. ", "In our tests on a few gas molecules, the frozen core of this PAW file for Si made Si 2p shifts about 10% larger than all-electron ΔSCF's in PySCF with bonds to F or Cl, and about 20% with bonds to O."], "lines": [{"line": "Si 2p", "atom": "Si3", "which": "the Si whose bonds the defect changes most, or one of several such, which is on or near a site of its own, 2.6 Å from the nearest part of the defect", "neighbours_in_r²SCAN": "3 Si at 2.35 Å and 1 Te at 2.62 Å", "against": "the line of Si in the perfect crystal", "note": "With the hole the lowest empty level lies only 0.09 eV in PBEsol above the highest filled one, at this k-point. So some charge may have fallen towards that hole, or another final state may lie close by, and this shift is less sure.", "shift_eV": {"r²SCAN": 1.29, "HSE06": 1.36, "PBEsol": 1.18}, "agreement_between_methods": "The three methods agree on the sign. They span 0.18 eV, or 14% of their mean size.", "parts_in_r²SCAN_eV": {"initial_state": 1.33, "screening": -0.04}, "alignment_and_images_included_in_r²SCAN_eV": 0.46, "reference_sites_in_r²SCAN": [{"neighbours": "4 Si at 2.36 Å"}]}], "structure_in_r²SCAN": {"shape": "One Te lies on a 4-fold site of Si, with 4 Si at 2.62 Å.", "largest_force_eV_per_Å": 0.01, "triplet_above_the_closed_shell_at_this_structure_and_k_point_eV": 0.85, "nearest_and_most_shifted_atoms": {"columns": "atom, x, y and z (Å from the defect's middle), and initial-state shift (eV; Si 2p) from its own site in the perfect crystal, or for one of the defect's own atoms from its reference", "rows": ["Te1 0.000 0.000 0.000 –", "Si2 -1.514 -1.515 1.515 +1.32", "Si3 1.519 -1.507 -1.518 +1.33", "Si4 1.519 1.519 1.507 +1.33", "Si5 -1.507 1.519 -1.518 +1.33", "Si6 -2.761 -2.761 -0.031 +0.63", "Si7 -2.761 0.031 2.761 +0.63", "Si8 0.031 -2.761 2.761 +0.63", "Si9 -0.024 2.766 2.759 +0.63", "Si10 -2.759 -0.024 -2.766 +0.63", "Si11 -2.759 2.766 0.024 +0.63", "Si12 -0.024 -2.759 -2.766 +0.63", "Si13 2.767 -2.759 0.024 +0.63", "Si14 2.767 -0.024 2.759 +0.63", "Si15 0.036 2.768 -2.768 +0.63", "Si16 2.768 2.768 -0.036 +0.63", "Si17 2.769 0.036 -2.768 +0.63"]}, "primitive_cell_Å": ["0.0000 2.7221 -2.7221", "-2.7221 -2.7221 0.0000", "0.0000 2.7221 2.7221"], "supercell_matrix": [[-3, -6, -3], [-3, 0, 3], [-3, 0, -3]], "nearest_image_Å": 16.3}, "run_times": ["r²SCAN relaxation in VASP, with core levels and a triplet's single point (216 atoms): 792 s on 16 vCPUs (AMD EPYC).", "r²SCAN relaxation of the perfect cell in VASP, with core levels and Bader charges (216 atoms): 466 s on 16 vCPUs (AMD EPYC).", "r²SCAN single point in VASP, and its Bader charges in critic2 (216 atoms): 447 s on 16 vCPUs (Intel Xeon).", "r²SCAN single points without a core hole and with each, in VASP, from a semilocal warm-up, 2 runs (216 atoms): 457 to 488 s each on 16 vCPUs (AMD EPYC, Intel Xeon).", "HSE06 single point without a core hole, in VASP, from a semilocal warm-up, 2 runs (216 atoms): 758 to 1,251 s each on 16 vCPUs (AMD EPYC, Intel Xeon).", "HSE06 single point with a core hole, in VASP, from a semilocal warm-up, 2 runs (216 atoms): 870 to 1,980 s each on 16 vCPUs (AMD EPYC).", "PBEsol single points without a core hole and with each, in VASP, from a semilocal warm-up, 2 runs (216 atoms): 297 to 413 s each on 16 vCPUs (AMD EPYC).", "PBEsol single point without a core hole, in VASP, from a semilocal warm-up (216 atoms): 156 s on 16 vCPUs (AMD EPYC)."]}